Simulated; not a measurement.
{"formula": "Zr2Zn3Sn", "space_group": "Fmmm", "property": "optical response and colour of a metal", "method": {"name": "r²SCAN", "program": "dft", "known_error": "In our tests on 21 metals, its reflectance near 633 nm missed the measured one by 4 percentage points in the median, but by 19 to 28 in copper, TiN and AuAl₂, and in an earlier test by 38 in VN."}, "notes": ["The spectrum is that of independent particles, without local fields or spin–orbit coupling. The free electrons' damping isn't calculated, but taken as 0.1 eV. The transitions between bands are smeared by 0.1 eV, and their lifetimes, which would smooth peaks and dips, are left out.", "A reflectance is a flat surface's at normal incidence, and the colour is that of its mirror reflection in daylight. They and ε are means over polarisations. The film is free-standing and has that mean ε, and the sunlight is AM1.5G. The sphere is far smaller than the wavelength, and a value for a range is a mean over photon energy. The dip is the lowest clear local minimum from 390 to 750 nm, and its place is only rough.", "The lowest plasmon is taken as the first energy at which ε₁ rises through zero with an ε₂ under 2, or under 5 if that zero is sharp. The strongest peak of energy loss can lie far higher. Over 8 eV ε₁ often grazes zero, so the plasmon can be many eV wide, and another zero could have counted. Its energy hasn't been tested against measurement."], "structure": {"cell": {"a": 6.522, "b": 8.803, "c": 15.257}, "sites": [["Zr", "8f", 0.25, 0.25, 0.25], ["Zr", "8g", 0.2481, 0, 0], ["Zn", "8i", 0, 0, 0.1605], ["Zn", "16m", 0, 0.241, 0.0801], ["Sn", "8i", 0, 0, 0.3338]], "relaxed_in": "r²SCAN", "starting_structure": "a calculated one from the Alexandria database"}, "values": {"unscreened_plasma_energy_of_free_electrons_eV": 2.98, "least_unscreened_plasma_energy_over_polarisations_eV": 2.15, "polarisation_of_plasmon_and_onset": "along a", "lowest_plasmon_eV": 15.43, "interband_onset_eV": null, "reflectance_percent": {"450 nm": 43, "550 nm": 46, "633 nm": 50, "650 nm": 50}, "permittivity_at_633_nm": {"ε1": 3.9, "ε2": 19}, "dip_in_reflectance": {"wavelength_nm": 480, "reflectance_percent": 42}, "interband_ε2": {"0.5 eV": 27, "0.75 eV": 25, "1 eV": 25, "1.25 eV": 25, "1.5 eV": 25, "2 eV": 19, "3 eV": 16, "5 eV": 11}, "colour_CIELAB": {"L*": 74, "a*": 3, "b*": 4, "C*": 5}, "sunlight_absorbed_by_an_opaque_piece_percent": 49, "daylight_through_a_10_nm_film_percent": 28, "width_of_hyperbolic_range_eV": 0.0, "absorption_of_a_small_sphere_in_water_um2_per_um3": {"400 to 700 nm": 12, "700 to 1350 nm": 4.9}, "mean_interband_ε2_from_800_to_2500_nm": 25}, "ground_state": {"method": "r²SCAN", "program": "dft", "energy_above_hull_meV_per_atom": 27, "magnetic_order": "none"}, "notes_on_the_results": {"notes": ["The free electrons' plasma energy is 2.98 eV (4.1 along a, 2.2 along b and 2.2 along c). The plasmon is given for light polarised along a, where the crystal conducts best. That polarisation's ε₁ first rises through zero at 1.08 eV, but with an ε₂ of 23 that is too damped to count as a plasmon. The lowest zero that is sharp, or has little loss, is the plasmon at 15.43 eV.", "Up to 8 eV, the mean ε₂ of the transitions between bands has a local peak of 18 at 4.2 eV. For light polarised along a, the ε₂ of the transitions between bands is already over 1 at 0.3 eV, the lowest energy that is looked at, so no onset is given. A clear window, in which it stays under 1 just above the plasmon, is looked for only where the plasmon lies under 5 eV.", "At 633 nm, depending on the polarisation, it reflects 54% along a, 49% along b and 48% along c, a contrast of 6 points.", "The absorption of a small sphere of it in water has no strong, clear peak between 0.5 and 5 eV, but rises to 48 μm² per μm³ by 5 eV. The sphere's plasmon needs ε₁ near −3.5 and a small ε₂.", "From 0.37 eV to 1.08 eV, ε₁ is negative for one polarisation and positive for another, and that is the widest of several such stretches. But to count as hyperbolic it has to be larger in size than ε₂ in both, and no such range is 0.05 eV wide. Within that stretch it comes nearest at 0.71 eV, where ε is −20 + 24i along a, 20 + 30i along b and 16 + 29i along c."]}, "run_times": {"this_property": ["r²SCAN single point with independent-particle optics (12 atoms, 297 k-points, 161 bands, k·p interpolation between the k-points): 2.6 min on 4 vCPUs (AMD EPYC)."]}}